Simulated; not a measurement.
{"formula": "ZnAl2O4", "space_group": "Fd-3m", "property": "the gap's shift by zero-point motion and by warming, and its slope", "method": {"name": "the gap with temperature, starting from the crystal as relaxed in r²SCAN", "program": "VASP 6.6.1; our DFT code; the learned potential PET-OMAD; the learned potential PET-MAD", "settings": {"functional": "r2SCAN"}, "run_in": "r²SCAN", "by_quantity": ["band gap: r²SCAN's gap plus its shift to 300 K, by r²SCAN's harmonic phonons, and in part a learned potential's expansion of a structure that it relaxed and DFT didn't", "slope of the gap with temperature, zero-point shift of the gap: r²SCAN's harmonic phonons, and in part a learned potential's expansion of a structure that it relaxed and DFT didn't"], "in_general": "Second-order perturbation theory (Allen, Heine and Cardona, non-adiabatic) shifts the ground state's band edges by PBEsol's or r²SCAN's harmonic phonons, corrected for long polar waves. Thermal expansion comes from a learned potential, which relaxes the crystal itself, and its effect from the ground state's method. Anharmonicity, spin–orbit coupling and excitons are omitted. PBE's zero-point shifts mostly lie within 25% of measured ones (Miglio and others, 2020), and slopes are usually too gentle. A run that names no functional takes r²SCAN where the tool allows that for the crystal, and otherwise PBEsol. In our tests on 15 crystals, r²SCAN's zero-point shifts were 40% over measured ones at the median. PBEsol's shifts are ABINIT's or Quantum ESPRESSO 7.5's, with our own pseudopotentials. r²SCAN's are VASP's, from displaced supercells. Our scripts join the sums and work out α, the expansion, supercells' force constants and, outside ABINIT, the longest waves."}, "caution": "Some of these results are doubtful; see the notes after them.", "values": {"zero-point_shift_of_the_gap_with_r²SCAN's_phonons_in_meV": -576, "shift_of_the_gap_at_300_K_from_the_static_crystal's_with_r²SCAN's_phonons_in_meV": -644, "change_of_the_gap_with_temperature_near_300_K_with_r²SCAN's_phonons_in_meV/K": -0.524, "change_of_the_gap_with_temperature_near_300_K_at_a_fixed_lattice_with_r²SCAN's_phonons_in_meV/K": -0.384, "zero-point_shift_of_the_gap_at_a_fixed_lattice_with_r²SCAN's_phonons_in_meV": -505, "shift_of_the_gap_at_300_K_at_a_fixed_lattice_with_r²SCAN's_phonons_in_meV": -554, "band_gap_at_300_K_with_r²SCAN's_phonons_in_eV": 4.13, "Fröhlich_coupling_α_of_the_more_strongly_coupled_carrier_with_r²SCAN's_phonons": 3.5}, "structure": {"origin_choice": 2, "cell": {"a": 8.079}, "sites": [["Zn", "8a", 0.125, 0.125, 0.125], ["Al", "16d", 0.5, 0.5, 0.5], ["O", "32e", 0.2641, 0.2641, 0.2641]], "relaxed_in": "r²SCAN", "starting_structure": "a measured one from the Crystallography Open Database"}, "notes_on_the_results": {"notes": ["The gap with temperature, by the non-adiabatic theory of Allen, Heine and Cardona in VASP, with r²SCAN's electrons and harmonic phonons in the ground state's own cell. Between the ground state's band edges this calculation has a gap of 4.78 eV.", "At a fixed lattice, zero-point motion moves the valence edge (at Γ) by +308 meV and the conduction edge (at Γ) by −197, and so the gap by −505. At 300 K these are +332, −222 and −554 meV.", "For comparison, the long-range field of polar phonons alone would bind a hole by 327 meV (α = 3.5, with ⟨√m⟩² = 2.2 electron masses), and an electron by 135 meV (α = 1.5, with ⟨√m⟩² = 0.38 electron masses). That is Fröhlich's αħω, with ε∞ = 3.2, ε₀ = 8.6 and a mean polar phonon of 93 meV. The Born charges and ε∞ are by perturbation theory in our DFT code, with r²SCAN.", "The phonons' mean energy is 56 meV. The atoms' root mean square displacements along one axis at 0 and 300 K are, in pm: O 4.8 and 6.1; Al 4.1 and 5.6; Zn 3.8 and 6.4.", "The thermal expansion is by the quasi-harmonic approximation to first order, in the learned potential PET-OMAD, on a structure that the potential relaxed and DFT didn't. Put on the ground state's own cell, it changes the volume by +0.94% at 0 K and +1.18% at 300 K. In r²SCAN that moves the gap by −72 and −90 meV, with a slope of −0.140 meV/K near 300 K. A second learned potential, PET-MAD, gives its own expansion, likewise of a structure that it relaxed, by which the gap in r²SCAN moves by −73 and −93 meV, with a slope of −0.146 meV/K. Such potentials' expansions are typically 10 to 20% off measurement.", "In all, the gap lies −576 meV from the static crystal's at 0 K, and −644 meV at 300 K. Near 300 K it changes by −0.524 meV/K: −0.384 by vibrations and −0.140 by expansion. With r²SCAN's static gap of 4.77 eV, that leaves 4.13 eV at 300 K.", "The phonons were calculated in one supercell, of 112 atoms and with one wave vector for its electrons, and interpolated to a mesh of 14×14×14, with a correction for longer polar waves. Halving that mesh moves the shifts at 0 and 300 K by 25 and 22 meV, and the slope by 0.02 meV/K. The sum's broadening, of 20 meV, makes the polar phonons' part of the slope a tenth or two too steep."], "on_the_method": {"caveats": ["A second learned potential, PET-MAD, gives its own expansion, likewise of a structure that it relaxed, by which the gap in r²SCAN moves by −73 and −93 meV, with a slope of −0.146 meV/K. Such potentials' expansions are typically 10 to 20% off measurement."]}}, "run_times": {"this_calculation": ["Our DFT code, r²SCAN single point, 8 runs (14 atoms): from 3 s to 7 s (both of those: 7×7×7 k-mesh) on 4 vCPUs, summing to 39 s.", "Our DFT code, r²SCAN DFPT permittivity and Born charges with their ground state (14 atoms, 4×4×4 k-mesh, 4×4×4 k-mesh for the field's response in a reduced basis): 84 s on 4 vCPUs (Intel Xeon).", "The learned potential PET-OMAD, relaxation, and quasi-harmonic phonons in supercells (14-atom unit cell): 60 s on 4 vCPUs (Intel Xeon).", "Our DFT code, r²SCAN single point with band energies, 7 runs (14 atoms, 4×4×4 k-mesh, bands at 22 k-points): 3 to 9 s each on 4 vCPUs, summing to 40 s.", "The learned potential PET-MAD, relaxation, and quasi-harmonic phonons in supercells (14-atom unit cell): 60 s on 4 vCPUs (Intel Xeon)."]}}